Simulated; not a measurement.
{"formula": "V4Ru5Si", "space_group": "P4/mmm", "property": "magnetocrystalline anisotropy and orbital moments", "method": {"name": "r²SCAN with spin–orbit coupling, in the projected form, by second variation, summed by tetrahedra", "program": "dft", "known_error": "On 20 ferromagnetic metals in our tests, given their measured structures and orders, it had the measured easy direction for 16 and the anisotropy constant within a factor of two for 10, but another order can reverse its sign. r²SCAN has no unique form for spins that can tilt. On 60 random magnets with small cells, in the DFT code but with smearing, older PAW data and coarser k-meshes, the spin–orbit part in its multicollinear form, which we trust less, differed from the projected form's by a median of 21%, and had the other sign for 6. In the projected form, second variation came within 10% of self-consistent runs for 56 of the 58 of those that had both."}, "notes": ["The anisotropy field is 2K/M, the magnetic hardness is √(K/μ₀M²), and the bound on the energy product is for a coercivity as large as that field.", "The anisotropy is for 0 K, and includes the dipolar energy. We haven't tested the orbital moments against measurements.", "An element's sites are numbered as they come in the structure.", "The remaining notes are on the crystal's structure and ground state.", "r²SCAN can give a metal moments that are too large, or that the real one lacks, and can choose the wrong order."], "caution": "The crystal's structure or ground state is in some doubt; see the notes after the results.", "values": {"anisotropy_constant_MJ_per_m3": 0.12, "anisotropy_energy_meV_per_magnetic_atom": 0.025, "easy_axis": "c", "direction_is_clear_of_the_k_point_error": true, "anisotropy_field_T": 1.1, "magnetic_hardness_parameter": 1.38, "bound_on_the_energy_product_kJ_per_m3": 16, "spin_magnetisation_T": 0.28, "orbital_moments_μB": {"spins along c": {"V1": -0.007, "V2": 0.003, "Ru1": 0.011, "Ru2": 0.014, "Ru3": 0.003}, "spins along a": {"V1": -0.006, "V2": -0.008, "Ru1": 0.012, "Ru2": 0.013, "Ru3": 0.008}}}, "structure": {"cell": {"a": 2.969, "c": 14.987}, "sites": [["V", "2g", 0, 0, 0.1006], ["V", "2g", 0, 0, 0.3024], ["Ru", "1c", 0.5, 0.5, 0], ["Ru", "2h", 0.5, 0.5, 0.2], ["Ru", "2h", 0.5, 0.5, 0.4063], ["Si", "1b", 0, 0, 0.5]], "relaxed_in": "r²SCAN", "starting_structure": "a calculated one from the Alexandria database"}, "ground_state": {"method": "r²SCAN", "program": "dft", "energy_above_hull_meV_per_atom": 55, "magnetic_order": "ferromagnetic", "kind_of_order_is_decided_in_this_method": false}, "notes_on_the_results": {"notes": ["Spin–orbit coupling is added to the collinear state by second variation. In r²SCAN the spin moments within atomic spheres are V1 0.77, V2 0.97, Ru1 −0.21, Ru2 −0.14, Ru3 −0.07 μB.", "The easy axis is c. Spins at right angles to it, along a, cost 0.0246 meV per magnetic atom more, so K = 0.119 MJ/m³, to within about 0.029 from the k-points and how they are summed.", "In meV per magnetic atom, the energy along a less that along c is made of +0.0274 from spin–orbit coupling in second variation with smearing, +0.0000 from removing the smearing and −0.0029 from the dipolar fields between the atoms (without a sample's shape). Half the change in each element's spin–orbit energy is V −0.0159, Ru +0.0424, Si +0.0001. That splits what two elements cause together equally between them, and would add up to the first part if second order were exact.", "Orbital moments are means over a site's atoms, projected on orthogonalised (Löwdin) atomic orbitals, in second variation, and positive where parallel to the atom's spin.", "The dipolar part is summed over the spin density of the run without spin–orbit coupling. It leaves out each atom's field on itself, taking an atom to be all the points that lie nearest to it. With touching spheres as the atoms, it would be −0.0030 meV per magnetic atom, in place of −0.0029.", "In its projected form, r²SCAN sees the spin density only along the direction that is being tested, so a tilt of the spins away from that direction has no exchange field.", "The finest k-mesh has 4,056 points. The directions' energies are summed on it by tetrahedra, which have no smearing but converge more slowly with the k-mesh. The density, the spin and orbital moments and the elements' shares have a Gaussian smearing of 0.1 eV. The PAW data and the cutoff, of 495 eV, are the defaults of the DFT code.", "The remaining notes are on the crystal's structure and ground state.", "The magnetic order is undecided, since the lowest states are too close to rank with confidence."]}, "run_times": {"this_property": ["r²SCAN single point (10 atoms, 507 k-points, spin-polarised): 22 s on 4 vCPUs (Intel Xeon).", "NumPy and SciPy, dipolar sum over the spin density: 5 s on 4 vCPUs (Intel Xeon).", "r²SCAN single point with force-theorem magnetic anisotropy, continued from the converged state (10 atoms, 507 k-points, 4,056-point k-mesh for the non-self-consistent bands, spin-polarised): 3.8 min on 4 vCPUs (Intel Xeon).", "Together these used 17 vCPU-minutes."]}}